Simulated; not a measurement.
{"molecule": "TiOBr", "what": "The cross section and rate for the ionisation of bromooxotitanium by electrons, with its polarisability, in the gas", "formula": "BrOTi", "about": "Each species is calculated as one molecule in vacuum, in its lowest form found. Molecules are chosen to fill series, and some have never been made.", "series": ["The ions of MOBr, in the gas", "The ions of Ti(O)X, in the gas", "The ions of TiOBrₙ, in the gas"], "method": {"structure": "The lowest form found of the neutral, a doublet, from starts that the learned potential OrbMol-v2 proposed. It was relaxed in ωB97X-D3(BJ), in PySCF.", "cross_section": "The binary-encounter-Bethe (BEB) model of Kim and Rudd (Phys. Rev. A 50, 3954), a formula with no fitted constant, on the binding and kinetic energies of Hartree–Fock orbitals from PySCF 2.15.1. Those are in def2-TZVP. The level with the largest share (52%) of the orbital that ωB97X-D3(BJ)'s ion lacks is moved to ωB97M-V's vertical ionisation energy, as is any that lies above that, and the others keep Hartree–Fock's energies, which are often too deep. The rates depend strongly on those levels, so they're rougher than the peak. It's the total over all the ions that a collision gives, but leaves out excitation followed by autoionisation. Orbitals of like energies are listed together. Atoms beyond Ne have that basis uncontracted, and SBKJC core potentials, after Huo and Kim (Chem. Phys. Lett. 319, 576). Ionisation from those cores is left out.", "on_G₀W₀'s_levels": "The same sum, on ωB97X-D3(BJ)'s orbitals in that basis, with their binding energies from PySCF's G₀W₀ (density-fitted, by analytic continuation), and with no level moved. Each estimates a band of the photoelectron spectrum, without spin–orbit coupling, though beyond about 20 eV a real band often breaks up into satellites. Levels that DFT puts deeper than 40 eV only keep DFT's energies, and are marked so. A level's make-up is Löwdin's, in the free atoms' orbitals. Each spin has levels of its own, which only roughly stand for the ion's multiplets.", "dipole_and_polarisability": "ωB97M-V without its VV10 term, in PySCF, with all electrons in x2c-TZVPPall and diffuse functions. The polarisability is the electronic part alone, from the dipole in small static fields."}, "checks_against_measurements": ["On 1 measured peak cross section of a transition metal's compound, BEB on Hartree–Fock's levels is off by 0.30 Å² (2.0%), but that is too few to judge. BEB on G₀W₀'s levels is off by 9.7%.", "The rates, and the cross sections away from the peak, aren't checked.", "On 23 measured first photoelectron bands of transition metals' compounds (mostly closed shells), G₀W₀ is off by a mean of 0.25 eV (2.6%) and at most 0.7 eV, which passes the limit of 5% that was set beforehand. Their deeper levels aren't checked.", "On 16 measured polarisabilities (of hydrides, halides, three metallocenes and OsO4), ωB97M-V is off by a mean of 0.31 Å³ (3.6%), which passes the limit of 6% that was set beforehand, as do its trends. It had no case like this one, so this counts as unchecked."], "doubts": ["Some of these results are doubtful; see the notes after them."], "vertical_ionisation_energy_eV": {"ωB97M-V": 8.77, "PBE0-D3(BJ)": 8.63, "r²SCAN-D4": 8.33, "B2GP-PLYP-D3(BJ)": 8.19, "CCSD(T)": 8.29}, "Hartree–Fock_orbitals_[binding_eV,kinetic_eV,electrons]": [[10.9, 26.4, 1], [11.1, 18.3, 3], [11.5, 40.2, 1], [11.8, 28.4, 1], [12.4, 55.4, 2], [13.0, 57.4, 2], [13.0, 85.7, 1, "moved to the ionisation energy"], [13.3, 64.0, 1], [13.6, 62.5, 1], [27.1, 14.0, 2], [31.3, 83.1, 1], [32.1, 84.9, 1], [48.7, 65.3, 2], [51.4, 63.1, 2], [52.3, 65.4, 2], [79.6, 36.7, 1], [81.7, 36.7, 1], [558.0, 794.6, 2]], "BEB_cross_section_Å²": {"10 eV": 0.0548, "12 eV": 0.435, "15 eV": 1.94, "20 eV": 4.18, "30 eV": 6.79, "50 eV": 8.74, "70 eV": 9.13, "100 eV": 8.86, "200 eV": 7.1, "500 eV": 4.23, "1000 eV": 2.58}, "its_peak": {"eV": 72, "Å²": 9.13}, "BEB_rate_coefficient_for_Maxwellian_electrons_m³_per_s": {"kT = 2 eV": {"value": 2.9e-16, "with_the_methods'_highest_and_lowest_ionisation_energies": [2.9e-16, 3.2e-16]}, "kT = 3 eV": {"value": 2.4e-15, "with_the_methods'_highest_and_lowest_ionisation_energies": [2.4e-15, 2.5e-15]}, "kT = 5 eV": {"value": 1.5e-14, "with_the_methods'_highest_and_lowest_ionisation_energies": [1.5e-14, 1.5e-14]}, "kT = 10 eV": {"value": 7.1e-14, "with_the_methods'_highest_and_lowest_ionisation_energies": [7.1e-14, 7.2e-14]}}, "on_G₀W₀'s_levels": {"G₀W₀_levels_[binding_eV,kinetic_eV,electrons,make-up]": [[8.6, 92.6, 1, "80% Ti 3d"], [10.4, 23.2, 1, "89% Br 4p"], [10.4, 28.7, 1, "80% Br 4p"], [10.5, 19.0, 2, "92% Br 4p"], [11.0, 32.1, 1, "69% Br 4p, 22% O 2p"], [11.1, 35.5, 1, "65% Br 4p, 20% O 2p"], [12.0, 63.3, 4, "74% O 2p, 22% Ti 3d"], [12.3, 54.2, 2, "49% O 2p, 26% Br 4p"], [22.8, 14.6, 2, "93% Br 4s"], [27.1, 85.8, 2, "82% O 2s"], [43.0, 64.6, 2, "100% Ti 3p", "DFT's"], [44.6, 63.8, 4, "96% Ti 3p", "DFT's"], [69.1, 36.4, 2, "98% Ti 3s", "DFT's"], [522.3, 793.8, 2, "100% O 1s", "DFT's"]], "BEB_cross_section_Å²": {"10 eV": 0.0586, "12 eV": 0.693, "15 eV": 2.45, "20 eV": 4.79, "30 eV": 7.59, "50 eV": 9.64, "70 eV": 10.0, "100 eV": 9.72, "200 eV": 7.75, "500 eV": 4.6, "1000 eV": 2.8}, "its_peak": {"eV": 71, "Å²": 10.0}, "BEB_rate_coefficient_for_Maxwellian_electrons_m³_per_s": {"kT = 2 eV": 3.9e-16, "kT = 3 eV": 3e-15, "kT = 5 eV": 1.7e-14, "kT = 10 eV": 8e-14}, "agreement": "Its first level, at 8.64 eV, is 1% below ωB97M-V's vertical ionisation energy without its spin–orbit shift. Its peak is 10% above that on Hartree–Fock's levels, and its rate at kT = 3 eV is 25% above theirs."}, "in_ωB97M-V": {"dipole_moment_D": 4.23, "mean_polarisability_Å³": "It has no value, since the dipole didn't change linearly with the field."}, "atoms_in_ωB97X-D3(BJ)_Å": "Ti 0.000 0.000 0.000; O -0.527 -1.516 -0.047; Br 1.858 1.264 0.982", "notes_on_the_results": {"doubts": ["ωB97M-V is 0.48 eV from CCSD(T) for the vertical ionisation energy, so the main value is unsure."]}, "run_times": ["ωB97X-D3(BJ) relaxations of a neutral species, with its vibrations, and its single points in four functionals and with spin–orbit coupling, and its ions at that structure, its Hartree–Fock orbitals and its dipole in small fields, in PySCF (3 atoms): 481 s on 4 vCPUs (AMD EPYC).", "ωB97X-D3(BJ) single points of a neutral and its cation, with the neutral's Hartree–Fock orbitals and G0W0 levels, in PySCF (3 atoms): 90 s on 4 vCPUs (Intel Xeon)."]}